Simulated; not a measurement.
{"formula": "ErFeO3", "space_group": "Pnma", "property": "the electronic and static permittivities, Born charges and optical vibrations at Γ", "method": {"name": "the dielectric response, starting from the crystal as relaxed in r²SCAN+U (U = 2.5 eV on Fe)", "program": "our DFT code", "run_in": "PBEsol+U", "as_run": ["Perturbation theory here doesn't take r²SCAN+U with spin, so the crystal was relaxed again in PBEsol+U, with a U of 3.5 eV on Fe. Its cell is then 1.0% smaller, and its gap on the k-mesh is 2.04 eV."], "by_quantity": ["birefringence: PBEsol+U, of the electrons alone, at long wavelengths, on the crystal relaxed again in that, with a U of 3.5 eV on Fe; in size", "electronic permittivity, static permittivity: PBEsol+U, on the crystal relaxed again in that, with a U of 3.5 eV on Fe", "refractive index: PBEsol+U, of the electrons alone, at long wavelengths, on the crystal relaxed again in that, with a U of 3.5 eV on Fe"], "in_general": "Perturbation theory gives the electronic permittivity and Born charges, without dispersion corrections. Where it can't take the ground state's functional, the crystal is relaxed in another. Harmonic vibrations give the ions' part. Against measurements, r²SCAN's electronic permittivity was typically 5% off (HSE06's 2%), at worst 31% high or 66% low, and the top frequency 3%. Across 120 crystals, r²SCAN's static permittivity was typically 4% off below 20, and 21% above. Our DFT code gives the electrons' response and force constants. A repeat uses VASP. Our own scripts take slopes where VASP gives only forces or Berry phases, impose symmetry and sum rules, find the modes, and apply Gonze and Lee's formulas.", "caveats": ["In our tests on other crystals, without a U, PBEsol's electronic permittivity was typically 10% above measurement, and more at narrow gaps.", "Our PAW files hold the 4f electrons of Er in the core, as those of a trivalent ion, so its 4f moments and levels are left out unless a method treats that shell by name."]}, "notes": ["Our DFT code calculated the response to a field and the vibrations at Γ by perturbation theory in PBEsol+U, for the relaxed crystal, in its magnetic order."], "structure": {"cell": {"a": 5.573, "b": 7.587, "c": 5.229}, "sites": [["Er", "4c", 0.0715, 0.25, 0.4789], ["Fe", "4a", 0, 0, 0], ["O", "4c", 0.4554, 0.25, 0.6195], ["O", "8d", 0.1941, 0.5611, 0.6907]], "relaxed_in": "r²SCAN+U (U = 2.5 eV on Fe)", "starting_structure": "a measured one from the Crystallography Open Database"}, "values": {"electronic_permittivity": 6.38, "static_permittivity": 26.7, "refractive_index": 2.527, "birefringence": 0.088, "lowest_optical_vibration_at_Γ_in_cm⁻¹": 70, "highest_vibration_at_Γ_without_the_longitudinal_shift_in_cm⁻¹": 627, "highest_vibration_at_Γ_with_the_longitudinal_shift_in_cm⁻¹": 630}, "notes_on_the_results": {"notes": ["Perturbation theory here doesn't take r²SCAN+U with spin, so the crystal was relaxed again in PBEsol+U, with a U of 3.5 eV on Fe. Its cell is then 1.0% smaller, and its gap on the k-mesh is 2.04 eV. In our tests on other crystals, without a U, PBEsol's electronic permittivity was typically 10% above measurement, and more at narrow gaps.", "Electronic permittivity ε∞, with the ions held: 6.64 along a, 6.20 along b and 6.32 along c, with a mean of 6.38. Well below the gap and above the vibrations, the mean gives a refractive index of 2.527, and the birefringence is 0.088.", "Born charges in e, as means over directions: Er +3.82 (principal values +3.53, +3.75 and +4.19), Fe +4.06, O1 −2.64 (principal values −3.21, −2.80 and −1.90), O2 −2.62 (principal values −3.42, −2.34 and −2.11).", "Static permittivity, with the ions free and the cell held: 25.0 along a, 28.8 along b and 26.4 along c, with a mean of 26.7. Of the 20.4 that the ions add to the mean, 3.69 comes from the vibration at 148 cm⁻¹ (kinetic energy 58% O, 25% Er and 17% Fe), 2.83 from that at 316 cm⁻¹ (51% Fe and 48% O) and 2.51 from that at 247 cm⁻¹ (70% Fe and 28% O). The polar vibrations' mean frequency, weighted by what each adds and taken over inverse squares, is 220 cm⁻¹.", "Optical vibrations at Γ, without the longitudinal shift, run from 70 to 627 cm⁻¹, and number 57. The lowest one's kinetic energy is 75% Er and 16% O, and the highest one's 100% O. With the field that a long polar wave brings, the highest frequency in any direction is 630 cm⁻¹, and that vibration's kinetic energy is 82% O and 14% Fe."]}, "run_times": {"this_calculation": ["Our DFT code, PBEsol+U single point (20 atoms, 54 k-points, spin-polarised): 31 s on 4 vCPUs (Intel Xeon).", "Our DFT code, PBEsol+U single point (20 atoms, 200 k-points, spin-polarised): 13 s on 16 vCPUs (AMD EPYC).", "Our DFT code, PBEsol+U relaxation (20 atoms, 54 k-points, spin-polarised, 6 steps): 26 s on 16 vCPUs (AMD EPYC).", "Our DFT code, PBEsol+U single point with band energies, 2 runs (20 atoms, 200 k-points, spin-polarised): 16 s (bands at 10 k-points) and 20 s (bands at 101 k-points) on 16 vCPUs (AMD EPYC).", "Our DFT code, PBEsol+U DFPT Γ-point phonons, permittivity and Born charges with their ground state (20 atoms, 72 k-points, 288-point k-mesh for the field's response in a reduced basis, spin-polarised): 14 min on 16 vCPUs (AMD EPYC).", "Together these used 4.1 vCPU-hours."]}}